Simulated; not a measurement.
{"material": "Cmc2₁ Si₂N₂O(100) on P4/mmm TiAl(101)", "what": "A dielectric film's permittivity, and the inverse capacitance of its ideal interface, calculated in r²SCAN+rVV10", "check_against_measurements": "The interface capacitance from this method failed its check against measurements, so it is only an ideal, abrupt interface's and shouldn't be taken for a real device's. On six measured capacitors it did worse than guessing, being about 60 m²/F too low for two of amorphous Al₂O₃, for which sapphire stood in, and from 7 too low to 9 too high for the others. The permittivities were far better than guessing, but also missed the bars that were set beforehand: the static one through a few crystals with soft modes, and the electronic one narrowly.", "cell": {"method": "Both lattices are from r²SCAN+rVV10 in VASP, and the electrode is strained to fit the film. This is the pair's smallest fit, whose faces needn't be those that would grow. The learned potential PET-MAD, with D3's dispersion, relaxed 32 placings and chose the endings and how the two lie. r²SCAN+rVV10 in our DFT code then relaxed the stack to 0.01 eV/Å, within any symmetry that it nearly had, and with the electrode's last 3 Å held where that potential left it. The DFT runs have no spin. It wasn't searched for unstable modes, and nothing tests whether the two would react.", "film": {"bulk_lattice_lengths_A": [8.874, 5.489, 4.849], "atoms": 50, "thickness_between_outer_atoms_A": 22.1, "plane_at_the_interface_before_relaxing": "1 O"}, "electrode": {"bulk_lattice_lengths_A": [2.806, 2.806, 4.061], "atoms": 20, "thickness_between_outer_atoms_A": 9.4, "plane_at_the_interface_before_relaxing": "2 Ti and 2 Al", "strain_in_the_plane": "−1.8% and −2.2%"}, "shortest_distance_across": "1.87 Å, from the electrode's Al to the film's O"}, "definitions": "The permittivity is along the film's normal. For a film of thickness t, 1/C per area is t/(ε ε₀) plus this one interface's inverse capacitance, and a capacitor's other interface adds its own. t counts from where the film would begin if all its atoms had the density of its middle, and each Å by which that plane is moved into the film adds 11.29/ε m²/F. A negative value only means that the film acts thinner than t. The added oxide thickness is the same quantity in Å of SiO₂. The electrode's imperfect screening is included. A small part of that, the Fermi level's rise within its bands, was worked out from its levels outside the program. Here t counts from 1.09 Å above the electrode's highest atom. Our DFT code's own output counts t from the input's dielectric_boundary, midway between the two sides, and lacks that small part, so it prints another value.", "with_relaxed_ions": {"method": "r²SCAN+rVV10, on 6×5 k-points with 0.15 eV of Gaussian smearing. A charged sheet over the film draws in 3×10¹² electrons per cm², and the values come from a straight line through the potential's change in the film. The ions relax in its field, at 0 K, with the film free along its normal and in shear but clamped in its plane. Constant forces cancel those that the first relaxation left.", "program": "Our DFT code (PAW, 500 eV)", "known_error": "The permittivity was a median of 4% from measurements at room temperature, on 39 crystals, but four of the five measured above 30 came out 18 to 110% too high. The inverse capacitance failed its check, and in trials on about 40 stacks a thicker film, a tighter relaxation or an electrode's finer k-mesh moved it by up to 0.8 m²/F, but for one that then fell into another structure.", "errors_from_the_lines_bend_and_any_leak_alone": {"permittivity": 0.05, "inverse_capacitance_m2_per_F": 0.2}, "static_permittivity": 5.45, "inverse_interface_capacitance_m2_per_F": -2.3, "added_oxide_thickness_A": -0.8}, "with_frozen_ions": {"method": "r²SCAN+rVV10, on 6×5 k-points with 0.15 eV of Gaussian smearing. A charged sheet over the film draws in 3×10¹² electrons per cm², and the values come from a straight line through the potential's change in the film. The ions are frozen.", "program": "Our DFT code (PAW, 500 eV)", "known_error": "The permittivity was 5% too high on average, against 36 measured crystals. This inverse capacitance wasn't compared with measurements. A k-mesh twice as fine moved it by up to 0.3 m²/F on ten electrodes. VASP repeated it within 0.5 on five of the six stacks that had a value in both codes.", "errors_from_the_lines_bend_and_any_leak_alone": {"permittivity": 0.01, "inverse_capacitance_m2_per_F": 0.2}, "electronic_permittivity": 3.03, "inverse_interface_capacitance_m2_per_F": -3.2, "added_oxide_thickness_A": -1.1}, "bulk_crystal": {"method": "The dielectric response of the film's bulk crystal in r²SCAN+rVV10, along the film's normal, at 0 K and in a fixed cell", "program": "our DFT code", "known_error": "Against measurements, the electronic value was 5% too high on average (41 crystals). The static one was a median of 5% off (43), but up to 60% too high where a mode is soft, and over three times too high in rutile.", "pressure_at_this_lattice_GPa": -0.4, "static_permittivity": 5.38, "electronic_permittivity": 3.03}, "structure": {"about": "As relaxed above. The first 50 atoms are the film's.", "cell_in_the_plane_A": [[4.849, 0.0], [0.0, 5.489]], "symbols": "O Si Si N N N N Si Si O O Si Si N N N N Si Si O O Si Si N N N N Si Si O O Si Si N N N N Si Si O O Si Si N N N N Si Si O Ti Al Ti Al Ti Al Ti Al Ti Al Ti Al Ti Al Ti Al Ti Al Ti Al", "positions_A": "0.27 1.67 38.74; -0.01 2.00 37.29; 2.33 3.63 36.76; 3.15 2.20 36.71; 0.69 3.58 36.72; 0.68 0.87 36.08; 3.14 4.98 36.23; 2.35 0.98 35.81; -0.04 4.85 35.80; 0.15 4.41 34.24; 2.67 1.25 34.23; 4.78 4.76 32.67; 2.36 0.93 32.67; 3.10 4.91 32.30; 0.68 0.79 32.32; 0.68 3.53 31.73; 3.11 2.16 31.72; 2.35 3.67 31.36; 4.78 2.01 31.37; 0.20 1.67 29.80; 2.61 4.02 29.80; 4.78 2.01 28.24; 2.35 3.67 28.24; 3.10 2.16 27.88; 0.68 3.52 27.87; 0.68 0.78 27.29; 3.10 4.90 27.30; 2.36 0.93 26.93; 4.77 4.76 26.93; 0.17 4.41 25.36; 2.64 1.27 25.37; 4.78 4.79 23.80; 2.36 0.95 23.80; 3.11 4.94 23.39; 0.68 0.82 23.48; 0.69 3.57 22.86; 3.11 2.19 22.87; 2.36 3.70 22.47; 4.79 2.05 22.53; 0.24 1.69 20.99; 2.58 3.97 20.88; -0.02 1.86 19.40; 2.40 3.54 19.31; 3.16 2.01 19.04; 0.75 3.30 18.85; 0.74 0.52 18.65; 3.18 4.75 18.36; 2.36 0.76 18.20; 0.03 4.59 17.88; 2.20 1.24 16.60; 2.61 5.42 6.13; 0.17 1.30 6.00; 1.02 5.42 8.44; 3.45 1.31 8.41; 4.29 5.42 10.73; 1.87 1.31 10.75; 2.77 5.43 13.09; 0.32 1.32 13.06; 1.06 5.42 15.34; 3.61 1.33 15.38; 2.61 2.68 6.13; 0.17 4.05 6.00; 1.02 2.68 8.44; 3.45 4.05 8.41; 4.30 2.68 10.74; 1.87 4.05 10.75; 2.74 2.68 13.08; 0.31 4.04 13.07; 1.12 2.69 15.42; 3.58 4.05 15.36"}, "run_times": ["structure search with the learned potential PET-MAD and D3 (70 atoms): 195 s on 16 vCPUs (AMD EPYC).", "r²SCAN+rVV10 relaxation of the stack in our DFT code (70 atoms): 176 s on 16 vCPUs (AMD EPYC).", "r²SCAN+rVV10 gating of the stack with frozen ions in our DFT code (70 atoms): 226 s on 16 vCPUs (AMD EPYC).", "r²SCAN+rVV10 gating of the stack with relaxed ions in our DFT code (70 atoms): 1,107 s on 16 vCPUs (AMD EPYC).", "r²SCAN+rVV10 dielectric response of the bulk crystal in our DFT code (10 atoms): 39 s on 16 vCPUs (AMD EPYC)."]}